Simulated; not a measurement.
{"title": "HF replacing OH on (*GeH)(*Si)₂Si(OH), with H₂O as the proton's relay, on Si₀.₅Ge₀.₅(100), with OH on each dimer's Si and H on its Ge, on alternate sides of the row, at site 6", "sort": "exchange of an end group", "process": "chemical etching, by neutral molecules or atoms in a vacuum, with no ions, light or solvent", "equation": "(*GeH)(*Si)₂Si(OH) + HF(g) + H₂O(g) → (*GeH)(*Si)₂SiF + H₂O(g) + H₂O(g)", "notation": "A star marks an atom that is bound to the rest of the solid, a dot a dangling bond, and (g) one molecule or atom in the gas.", "surface": "Si₀.₅Ge₀.₅(100), with OH on each dimer's Si and H on its Ge, on alternate sides of the row.", "molecules": ["HF, hydrogen fluoride", "H₂O, water"], "series": [{"series": "A molecule breaks one of a surface atom's bonds (the etchant: HF; the surface: Si₀.₅Ge₀.₅(100), with OH on each dimer's Si and H on its Ge, on alternate sides of the row; the site: 6; the bond: to OH; the atom's end groups: (OH); the atom's bonds to the solid: 3)", "what_changes": "the proton's relay", "here": "H₂O"}, {"series": "A molecule breaks one of a surface atom's bonds (the etchant: HF; the proton's relay: H₂O; the atom's end groups: (OH); the atom's bonds to the solid: 3; the kind of bond: an end group's)", "what_changes": "the surface and its site", "here": "Si₀.₅Ge₀.₅(100), with OH on each dimer's Si and H on its Ge, on alternate sides of the row; site 6; (*GeH)(*Si)₂Si(OH); bond to OH"}], "method": {"slab": "The slab was cut from the bulk crystal, with 7 atomic layers and an H-capped back. The lowest 2 layers and their H are held. The best arrangements from annealing with the learned potential PET-MAD-S were at most 0.01 eV lower in DFT. For this record DFT relaxed all but the 32 held atoms of the slab's 84 (Ge₂₈Si₂₈H₂₄O₄), in a periodic cell of 11.07 by 11.07 Å at 90° (1.22 nm²) that is 27.5 Å high. The cell's sides and the held atoms' places were set beforehand, with our DFT code, another plane-wave PAW code.", "dft": "Plane-wave PAW DFT in VASP 6.6.1, with a cutoff of 500 eV, a 2×2 mesh of k-points shifted from Γ by 0.5 and 0.5 of a step, Gaussian smearing of 0.01 eV and a dipole correction. Each gas is one molecule in a box, at the same cutoff. The PAW datasets are VASP's F_GW_new, Ge_GW, H_GW, O_GW_new and Si, whose projectors are applied in real space on slabs. Structures were converged on r²SCAN+rVV10's own forces, to 0.03 eV/Å unless a doubt says otherwise, by our optimiser, in which a learned potential only chooses the next point. Each energy is then a single point from a fresh start, with its total moment held at a whole number. Where a closed shell on a slab had orbitals that polarise easily, or a narrow gap, a start with opposed moments was tried too, and a triplet if that won, if the gap was narrow or, in r²SCAN+rVV10, if one atom had filled and empty levels close together. A molecule with a small gap was tried at other total moments. Other methods began from r²SCAN+rVV10's moments, and on a slab kept an open shell's total. The lowest state is given, and that search can miss a lower one. The values in HSE06-D3(BJ), rev-vdW-DF2 and RPBE are such single points on r²SCAN+rVV10's structures, and not those methods' own minima or saddles. RPBE has no dispersion term, so can put a state that dispersion binds, as it does a large adsorbed molecule, far too high. Short launches in RPBE start each run, seed its spins, and print the charges of r²SCAN+rVV10's orbitals, which they then hold still. Their energies and forces, of which VASP can warn, aren't used. HSE06's exact exchange is on VASP's coarser grid (PRECFOCK = Fast), which by an estimate puts about 1% of such cases off by 0.02 to 0.05 eV, or over 10% of a small value.", "search": "Paths were searched with the potential PET-MAD (PET-MAD-S 1.6, learned from r²SCAN without spin), with D3(BJ) added. From 1 choice of reacting atoms it relaxed 179 poses with the bonds half made, tried to climb from 26 of them to saddles, and drove the bonds from 16 other starts, and found 40 paths, repeats included. 4 of the lowest paths were then tried in DFT. The record gives one that runs downhill from the gas if there is one, and otherwise the lowest, preferring those without side reactions. Each saddle has a negative curvature in DFT, and was followed down on both sides. A lower path, or another reaction altogether, may exist. Any barrier between the gas and the path's start wasn't searched for in DFT. Beside those counts, a second search from 40 new starts, with another learned potential, offered DFT two further paths. The lowest product was also sought by a second search, from new starts. Adsorbed forms were then sought again, by 236 relaxations on PET-MAD, this time also keeping those in which a proton passes to a base. DFT relaxed none of the new forms.", "clusters": "A value “on a cluster” is the slab's in HSE06-D3(BJ), plus the named method's less HSE06-D3(BJ)'s on H13FGeO2Si3, which is cut from each structure around the reacting atoms, with H on its 8 cut bonds. A gas is its own cluster. Those runs are PySCF's, all-electron and scalar-relativistic (X2C), with density fitting and no counterpoise correction. The functionals are in x2c-TZVPPall with added diffuse functions, and the VV10 and rVV10 terms are evaluated on densities that were converged without them. CCSD(T) is on restricted Hartree–Fock orbitals in x2c-TZVPPall, with a frozen core, and without the empty natural orbitals that MP2 and HSE06 hardly fill. MP2 adds those orbitals and the step to x2c-QZVPPall with diffuse functions, without extrapolating. Whatever the cluster leaves out, such as most of a molecule's binding by dispersion, stays the hybrid's. As a test of the cut, the change from r²SCAN+rVV10 to HSE06-D3(BJ) in the reaction energy differs by 0.01 eV between cluster and slab, or 2% of that value. In six steps of deposition, ωB97M-V's values on a cluster lay a mean 0.07 eV (6%) from its values on the whole slab in our DFT code, mostly binding more, and 0.19 eV (25%) for one adsorption.", "zero_point_terms": "They are harmonic, from the vibrations of 12 atoms at and around the reacting bonds, with all the others held. DFT's are from central differences of 0.03 Å, which soften the turning of an X–H, so that a free H₂'s or HF's reads up to about 200i cm⁻¹. "}, "known_errors": ["Where 17 saddles from the same search were set against experiments, mostly for small molecules on silicon and metals, r²SCAN+rVV10's energy from the gas was off by 0.38 eV on average (70% of their mean size), and too low in 16. Against seven measured activation energies of eliminations from silanes, halodisilanes and germanes in the gas, r²SCAN+rVV10 with zero-point terms was off by 0.18 eV on average (8%), and missed our mark on the changes between like reactions (0.28 eV off, or about 100% of their mean size). On those molecules ωB97M-V (7%) and CCSD(T) (5%) met our marks. The highest step of one atom's removal didn't predict the measured activation energies of eight whole etches of Si and SiO₂, and missed our mark. Three of those, all by halogens or their atoms, had a stage for which no path to a stable product was found, and the other five were off by 0.8 eV on average (about 80%). These checks, and any counts of repeated searches, are from calculations in our DFT code, another code. The quickest 26 of 28 steps that were searched afresh in both codes had the same sort of outcome, though in one a search found only a part of the path. Their r²SCAN+rVV10 barriers and other energies differed by a mean 0.018 eV (under 2%), and by at most 0.05 eV but for two reaction energies (0.13 and 0.28 eV), whose searches probably found different products. The other 2 weren't compared.", "In a random 44 steps with a whole barrier, a harder search from another seed moved that by a mean 0.04 eV (3%), and lowered no highest saddle by over 0.05 eV, but in two it found only a barrier 0.3 or 0.5 eV (5 or 48%) higher. Of eight with a partial or stray path, it lowered one by 1.05 eV (75% of those barriers' mean). Of 11 with no barrier, it gave a saddle in one. ", "Energies are electronic ones, extrapolated to no smearing, with no zero-point, thermal or entropy terms and no spin–orbit coupling. They hold for this slab and coverage, and the slab's size wasn't varied for this case.", "A lower adsorbed form may still lie nearby. "], "doubts": ["The alloy is one random arrangement, with each layer half Ge and every dimer Si–Ge, whereas Ge gathers at a real face.", "Some of these results are doubtful; see the notes after them."], "reacting_bonds": {"mechanism_searched": "The reacting Si atom gains F, and the O atom from which it parts gains H. The proton goes by way of H₂O, which takes it and gives up one of its own.", "site_and_mechanism": "by a relay", "bonds_to_form": ["Si55–F85", "O87–H86", "O82–H88"], "bonds_to_break": ["F85–H86", "O87–H88", "Si55–O82"]}, "outcome": "One saddle was found on the path. The step's largest rise is from the adsorbed complex to the products apart.", "values": [{"quantity": "barrier, for a part of the step", "definition": "The energy of the saddle less that of the adsorbed complex. The path itself starts 0.33 eV above the latter, and no barrier between those two was calculated.", "eV": {"r²SCAN+rVV10": 0.63, "CCSD(T) on a cluster": 0.86, "HSE06-D3(BJ)": 0.78, "rev-vdW-DF2": 0.58, "RPBE": 0.91, "ωB97M-V on a cluster": 0.74}, "agreement": "The slab's 3 methods with dispersion span 0.20 eV, or 32% of r²SCAN+rVV10's value.", "zero_point_term_to_add_eV": {"r²SCAN+rVV10": -0.01}}, {"quantity": "saddle's energy from the gas, for a part of the step", "definition": "The energy of the saddle less that of the reactants apart. It's negative where the saddle lies below the gas's level.", "eV": {"r²SCAN+rVV10": -0.76, "CCSD(T) on a cluster": -0.33, "HSE06-D3(BJ)": -0.49, "rev-vdW-DF2": -0.71, "RPBE": 0.32, "ωB97M-V on a cluster": -0.5}, "agreement": "The slab's 3 methods with dispersion agree on the sign, and span 0.27 eV, or 36% of r²SCAN+rVV10's value. RPBE, without dispersion, has the opposite sign to r²SCAN+rVV10.", "zero_point_term_to_add_eV": {"r²SCAN+rVV10": 0.18}}, {"quantity": "reverse barrier, for a part of the step", "definition": "The energy of the saddle less that of the path's end.", "eV": {"r²SCAN+rVV10": 0.56, "CCSD(T) on a cluster": 0.83, "HSE06-D3(BJ)": 0.65, "rev-vdW-DF2": 0.49, "RPBE": 0.83, "ωB97M-V on a cluster": 0.73}, "agreement": "The slab's 3 methods with dispersion span 0.16 eV, or 29% of r²SCAN+rVV10's value.", "zero_point_term_to_add_eV": {"r²SCAN+rVV10": -0.02}}, {"quantity": "largest rise", "definition": "Each method's own largest rise from one state to a later one, between the reactants and the products, among the states that it calculated. In r²SCAN+rVV10 it's from the adsorbed complex to the products apart.", "eV": {"r²SCAN+rVV10": 1.0, "CCSD(T) on a cluster": 0.86, "HSE06-D3(BJ)": 0.93, "rev-vdW-DF2": 0.92, "RPBE": 0.91, "ωB97M-V on a cluster": 0.86}, "agreement": "The slab's 3 methods with dispersion span 0.08 eV, or 8% of r²SCAN+rVV10's value.", "zero_point_term_to_add_eV": {"r²SCAN+rVV10": -0.16}}, {"quantity": "adsorption energy", "definition": "The energy of the adsorbed complex less that of the reactants apart. It's negative where the gas binds, before it reacts. Only places near the reacting sites were searched.", "eV": {"r²SCAN+rVV10": -1.39, "CCSD(T) on a cluster": -1.19, "HSE06-D3(BJ)": -1.27, "rev-vdW-DF2": -1.29, "RPBE": -0.59, "ωB97M-V on a cluster": -1.24}, "agreement": "The slab's 3 methods with dispersion agree on the sign, and span 0.12 eV, or 9% of r²SCAN+rVV10's value. RPBE, without dispersion, has the same sign as r²SCAN+rVV10.", "zero_point_term_to_add_eV": {"r²SCAN+rVV10": 0.19}}, {"quantity": "reaction energy", "definition": "The energy of the products apart less that of the reactants apart. It's negative where the step releases energy. The surface after was relaxed from this path's end, and may not be in its lowest form.", "eV": {"r²SCAN+rVV10": -0.39, "CCSD(T) on a cluster": -0.36, "HSE06-D3(BJ)": -0.34, "rev-vdW-DF2": -0.37, "RPBE": -0.44, "ωB97M-V on a cluster": -0.38}, "agreement": "The slab's 3 methods with dispersion agree on the sign, and span 0.05 eV, or 13% of r²SCAN+rVV10's value. RPBE, without dispersion, has the same sign as r²SCAN+rVV10.", "zero_point_term_to_add_eV": {"r²SCAN+rVV10": 0.03}}, {"quantity": "reaction energy before anything leaves", "definition": "The energy of the path's end less that of the reactants apart.", "eV": {"r²SCAN+rVV10": -1.32, "CCSD(T) on a cluster": -1.16, "HSE06-D3(BJ)": -1.14, "rev-vdW-DF2": -1.2, "RPBE": -0.52, "ωB97M-V on a cluster": -1.23}, "agreement": "The slab's 3 methods with dispersion agree on the sign, and span 0.18 eV, or 14% of r²SCAN+rVV10's value. RPBE, without dispersion, has the same sign as r²SCAN+rVV10.", "zero_point_term_to_add_eV": {"r²SCAN+rVV10": 0.2}}, {"quantity": "desorption energy of what leaves", "definition": "The energy of the products apart less that of the path's end. It includes the surface's relaxation afterwards, and no barrier to it was searched for.", "eV": {"r²SCAN+rVV10": 0.93, "CCSD(T) on a cluster": 0.8, "HSE06-D3(BJ)": 0.8, "rev-vdW-DF2": 0.83, "RPBE": 0.07, "ωB97M-V on a cluster": 0.85}, "agreement": "The slab's 3 methods with dispersion agree on the sign, and span 0.13 eV, or 14% of r²SCAN+rVV10's value. RPBE, without dispersion, has the same sign as r²SCAN+rVV10.", "zero_point_term_to_add_eV": {"r²SCAN+rVV10": -0.18}}], "notes": ["Where two minima follow each other on the path, the saddle between them wasn't located. They can differ in conformation or in bonding.", "A separate search over sites and conformers found no product of this equation alone that lies more than 0.05 eV below this path's.", "No rate is given, since the barrier or the vibrations that were calculated don't support one."], "states": {"about": "All of these are r²SCAN+rVV10's, unless a key names another method. An atom's number is its place in the cell, and a bonded neighbour is any atom within about 1.3 times the sum of the covalent radii, which at a saddle can be a mere contact. Energies count from the surface before the step, with any arriving gas far away. An imaginary wavenumber is from DFT's curvature along a direction that the optimiser's model gave, so its size is roughly a lower limit. Stiff vibrations are the harmonic ones above 1300 cm⁻¹, of the atoms around the reacting bonds alone. A slab's gap and edges are those of the whole thin slab at its k-points, surface states and underside included, so they aren't the material's own. Those points omit Γ, so they can overstate even the slab's gap, and serve only to compare states. Where a molecule has no bound empty level, its LUMO is a state of its box. The dipole is the whole cell's, and is positive where its positive end is on top. Bader's charges are left out where their basins were doubtful, and on a slab with covalent bonds between like atoms, where their signs can mislead. Hirshfeld's are on another scale, and are usually several times smaller. ", "in_order": [{"state": "the surface before the step", "is": "a minimum", "lengths_Å": {"Si55–O82": 1.66}, "stiff_vibrations_per_cm": [2068, 3799], "bonded_neighbours_Å": {"Si55": "O82 1.66, Si47 2.35, Si48 2.36, Ge54 2.47", "O82": "H83 0.96, Si55 1.66"}, "hirshfeld_charges_e": {"Si55": 0.17, "O82": -0.3}, "gap_eV": {"r²SCAN+rVV10": 1.49, "HSE06-D3(BJ)": 1.89}, "band_edges_from_the_vacuum_eV": {"r²SCAN+rVV10": {"highest_filled": -4.73, "lowest_empty": -3.24}, "HSE06-D3(BJ)": {"highest_filled": -4.99, "lowest_empty": -3.1}}, "dipole_e_Å": 0.22}, {"state": "the first arriving gas", "is": "a molecule of HF", "lengths_Å": {"F85–H86": 0.92}, "stiff_vibrations_per_cm": [4055], "bonded_neighbours_Å": {"F85": "H86 0.92", "H86": "F85 0.92"}, "hirshfeld_charges_e": {"F85": -0.22, "H86": 0.22}, "homo_lumo_gap_eV": {"r²SCAN+rVV10": 9.72, "HSE06-D3(BJ)": 10.73}}, {"state": "the second arriving gas", "is": "a molecule of H₂O", "lengths_Å": {"O87–H88": 0.96}, "stiff_vibrations_per_cm": [1629, 3778, 3882], "bonded_neighbours_Å": {"O87": "H88 0.96, H89 0.96", "H88": "O87 0.96"}, "hirshfeld_charges_e": {"O87": -0.31, "H88": 0.15}, "homo_lumo_gap_eV": {"r²SCAN+rVV10": 7.19, "HSE06-D3(BJ)": 7.95}}, {"state": "the adsorbed complex", "is": "a minimum off the path, the lowest that was found with the gas whole, which may lie at another site", "energy_eV": -1.39, "lengths_Å": {"O87–H86": 3.39, "F85–H86": 0.97, "O87–H88": 0.97, "H86–O82": 1.57, "O87–H83": 1.69}, "stiff_vibrations_per_cm": [1640, 2078, 3034, 3246, 3642, 3719], "bonded_neighbours_Å": {"O82": "H83 0.99, Si55 1.68", "H83": "O82 0.99", "F85": "H86 0.97", "H86": "F85 0.97", "O87": "H89 0.97, H88 0.97", "H88": "O87 0.97"}, "hirshfeld_charges_e": {"O82": -0.26, "H83": 0.12, "F85": -0.21, "H86": 0.12, "O87": -0.24, "H88": 0.13}, "gap_eV": {"r²SCAN+rVV10": 1.5, "HSE06-D3(BJ)": 1.9}, "dipole_e_Å": -0.03}, {"state": "the path's start", "is": "a minimum", "energy_eV": -1.06, "lengths_Å": {"Si55–F85": 2.68, "O87–H86": 1.47, "O82–H88": 2.62, "F85–H86": 0.99, "O87–H88": 0.97, "Si55–O82": 1.67}}, {"state": "intermediate 1", "is": "a minimum", "energy_eV": -0.85, "lengths_Å": {"Si55–F85": 1.82, "O87–H86": 1.06, "O82–H88": 2.88, "F85–H86": 1.4, "O87–H88": 0.98, "Si55–O82": 1.68}}, {"state": "the saddle", "is": "a saddle", "energy_eV": -0.76, "lengths_Å": {"Si55–F85": 1.75, "O87–H86": 1.0, "O82–H88": 1.52, "F85–H86": 1.71, "O87–H88": 1.05, "Si55–O82": 1.75}, "angles_deg": {"H86–F85–Si55": 119, "O82–Si55–F85": 84, "F85–H86–O87": 135, "H88–O87–H86": 99, "O87–H88–O82": 153, "Si55–O82–H88": 109}, "stiff_vibrations_per_cm": [1455, 1703, 1947, 2362, 3063, 3284, 3773], "bonded_neighbours_Å": {"Si55": "F85 1.75, O82 1.75, Si47 2.33, Si48 2.39, Ge54 2.75", "O82": "H83 0.96, Si55 1.75", "F85": "Si55 1.75", "H86": "O87 1.00", "O87": "H86 1.00, H89 1.00, H88 1.05", "H88": "O87 1.05"}, "hirshfeld_charges_e": {"Si55": 0.2, "O82": -0.25, "F85": -0.19, "H86": 0.15, "O87": -0.1, "H88": 0.14}, "gap_eV": {"r²SCAN+rVV10": 1.44, "HSE06-D3(BJ)": 1.84}, "dipole_e_Å": 0.46}, {"state": "the path's end", "is": "a minimum", "energy_eV": -1.32, "lengths_Å": {"Si55–F85": 1.62, "O87–H86": 0.96, "O82–H88": 0.97, "F85–H86": 2.4, "O87–H88": 2.18, "Si55–O82": 3.09}, "stiff_vibrations_per_cm": [1614, 1618, 2081, 3634, 3665, 3780, 3819], "bonded_neighbours_Å": {"Si55": "F85 1.62, Si48 2.36, Si47 2.36, Ge54 2.46", "O82": "H83 0.97, H88 0.97", "F85": "Si55 1.62", "H86": "O87 0.96", "O87": "H86 0.96, H89 0.97", "H88": "O82 0.97"}, "hirshfeld_charges_e": {"Si55": 0.19, "O82": -0.28, "F85": -0.18, "H86": 0.14, "O87": -0.27, "H88": 0.12}, "gap_eV": {"r²SCAN+rVV10": 1.5, "HSE06-D3(BJ)": 1.9}, "dipole_e_Å": 0.14}, {"state": "the surface after the step", "is": "a minimum", "lengths_Å": {"Si55–F85": 1.62}, "stiff_vibrations_per_cm": [2065], "bonded_neighbours_Å": {"Si55": "F85 1.62, Si47 2.35, Si48 2.36, Ge54 2.46", "F85": "Si55 1.62"}, "hirshfeld_charges_e": {"Si55": 0.18, "F85": -0.2}, "gap_eV": {"r²SCAN+rVV10": 1.49, "HSE06-D3(BJ)": 1.89}, "band_edges_from_the_vacuum_eV": {"r²SCAN+rVV10": {"highest_filled": -4.99, "lowest_empty": -3.5}, "HSE06-D3(BJ)": {"highest_filled": -5.25, "lowest_empty": -3.36}}, "dipole_e_Å": 0.03}, {"state": "the first leaving gas", "is": "a molecule of H₂O", "lengths_Å": {"O82–H88": 0.96}, "stiff_vibrations_per_cm": [1632, 3782, 3885], "bonded_neighbours_Å": {"O82": "H83 0.96, H88 0.96", "H88": "O82 0.96"}, "hirshfeld_charges_e": {"O82": -0.31, "H88": 0.15}, "homo_lumo_gap_eV": {"r²SCAN+rVV10": 7.19, "HSE06-D3(BJ)": 7.96}}, {"state": "the second leaving gas", "is": "a molecule of H₂O", "lengths_Å": {"O87–H86": 0.96}, "stiff_vibrations_per_cm": [1635, 3784, 3888], "bonded_neighbours_Å": {"H86": "O87 0.96", "O87": "H86 0.96, H89 0.96"}, "hirshfeld_charges_e": {"H86": 0.15, "O87": -0.31}, "homo_lumo_gap_eV": {"r²SCAN+rVV10": 7.19, "HSE06-D3(BJ)": 7.96}}]}, "structures": {"about": "Positions in Å of the reacting groups and the atoms that hold them, with the vacuum along +z. The minima and saddles are r²SCAN+rVV10's. The slab is periodic in its plane, so two bonded atoms may be printed a cell apart.", "the path's start": "Si47 -1.27 9.61 13.94; Si48 1.44 12.33 13.89; Ge54 2.31 8.85 15.08; Si55 0.53 10.54 15.14; O82 0.23 10.72 16.78; H83 0.83 10.22 17.33; F85 -1.32 12.44 15.56; H86 -1.89 11.97 16.22; O87 -2.72 11.19 17.15; H88 -2.33 10.31 17.17; H89 -3.68 11.08 16.94", "the saddle": "Si47 -1.32 9.59 13.84; Si48 1.48 12.34 13.91; Ge54 2.14 9.02 15.19; Si55 0.11 10.86 15.18; O82 -0.26 10.44 16.84; H83 0.16 9.62 17.12; F85 -0.96 12.22 15.48; H86 -2.31 11.99 16.50; O87 -2.59 11.29 17.14; H88 -1.74 10.67 17.09; H89 -3.50 10.94 16.87", "the path's end": "Si47 -1.32 9.62 13.98; Si48 1.46 12.35 13.80; Ge54 2.27 8.90 15.16; Si55 0.51 10.62 15.08; O82 -0.22 8.71 17.40; H83 -0.46 7.80 17.60; F85 0.18 11.27 16.53; H86 -2.14 11.56 17.04; O87 -2.55 10.69 16.93; H88 -1.03 9.23 17.49; H89 -3.51 10.85 16.93"}, "notes_on_the_results": {"doubts": ["F85–H86 parted between the path's start and intermediate 1, where no saddle was located, so the saddles given are those of other parts of the step."]}, "run_times": ["search for the step's paths with the learned potential PET-MAD and D3(BJ) (89 atoms): 1,903 s on 16 vCPUs (Intel Xeon).", "starts for a second search with the learned potential PET-MAD and D3(BJ) (89 atoms): 408 s on 8 vCPUs (AMD EPYC).", "searches for saddles and their ends with a learned potential, and not DFT (89 atoms): 178 s on one shared H100.", "single points on a second search's paths with the learned potential PET-MAD and D3(BJ) (89 atoms): 137 s on 4 vCPUs (AMD EPYC).", "search for the lowest product with the learned potential PET-MAD and D3(BJ), 2 runs (86 to 89 atoms): 137 to 148 s each on 16 vCPUs (AMD EPYC).", "first guesses at the step's saddles with the learned potential PET-MAD and D3(BJ) (86 atoms): 191 s on 16 vCPUs (Intel Xeon).", "relaxations with a learned potential, and not DFT (83 atoms): 16 s on one shared H100.", "checks of the proposed structures with the learned potential PET-MAD and D3(BJ) (86 atoms): 29 s on 8 vCPUs (AMD EPYC).", "search for adsorbed complexes with the learned potential PET-MAD and D3(BJ), 2 runs (89 atoms): 432 to 564 s each on 16 vCPUs (Intel Xeon).", "single points of a molecule or a capped cluster in HSE06-D3(BJ), ωB97M-V, r²SCAN+rVV10, in a triple-zeta basis, in PySCF, 9 runs (2 to 20 atoms): 9 to 177 s each on 8 vCPUs (AMD EPYC, Intel Xeon).", "CCSD(T) of a molecule or a capped cluster in a triple-zeta basis, with MP2 in a quadruple-zeta one, in PySCF, 6 runs (2 to 15 atoms): 6 to 189 s each on 8 vCPUs (AMD EPYC, Intel Xeon).", "CCSD(T) of a molecule or a capped cluster in a triple-zeta basis, with MP2 in a quadruple-zeta one, in PySCF, 3 runs (20 atoms): 573 to 775 s each on 16 vCPUs (AMD EPYC, Intel Xeon)."]}